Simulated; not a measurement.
{"series": "A molecule breaks one of a surface atom's bonds (the etchant: HBr; the proton's relay: none; the surface: Si(100)-(2×1), with one Br on each dimer atom; the site: 1; the atom's end groups: Br; the atom's bonds to the solid: 3; the kind of bond: one to the solid)", "what_changes": "the bond", "about": "These values are gathered from the members' own records, and the series may have further members that aren't given here. A pair of members is compared in the methods that have both. The methods disagree on it if two put it in opposite orders, each by more than any stated margin, and it's otherwise too close to tell if one is within that margin. Signs are counted likewise. A percentage is null where the mean size is within the margin. Agreement between methods doesn't show that they're right.", "quantities": [{"quantity": "the barrier from the lowest earlier minimum on the surface to the saddle, in eV", "methods_and_checks": ["Plane-wave PAW DFT on slabs in the DFT code, with no zero-point terms. A learned potential proposed the structures, r²SCAN+rVV10 converged them, and any other method is a single point on those. Where 17 saddles from the same search were set against experiments, mostly for small molecules on silicon and metals, r²SCAN+rVV10's energy from the gas was off by 0.38 eV on average (70% of their mean size), and too low in 16. Against seven measured activation energies of eliminations from silanes, halodisilanes and germanes in the gas, r²SCAN+rVV10 with zero-point terms was off by 0.18 eV on average (8%), and missed our mark on the changes between like reactions (0.28 eV off, or about 100% of their mean size). On those molecules ωB97M-V (7%) and CCSD(T) (5%) met our marks. The highest step of one atom's removal didn't predict the measured activation energies of eight whole etches of Si and SiO₂, and missed our mark. Three of those, all by halogens or their atoms, had a stage for which no path to a stable product was found, and the other five were off by 0.8 eV on average (about 80%). RPBE has no dispersion term, so can put a state that dispersion binds, as it does a large adsorbed molecule, far too high. The methods' agreement is therefore also counted without it."], "members": [{"member": "to *Si (a back bond)", "note": "Its own record lists a doubt. The path's start lies 0.94 eV above the adsorbed complex. No path up to it was converged, so a higher saddle may lie there. Its highest saddle adds the acid across the bond the other way round, and the H and the halogen then change places. ", "r²SCAN+rVV10": 1.75, "HSE06-D3(BJ)": 1.72, "rev-vdW-DF2": 1.64, "RPBE": 2.35, "ωB97M-V": 1.93}, {"member": "to *SiBr (a dimer bond)", "r²SCAN+rVV10": 1.98, "HSE06-D3(BJ)": 2.04, "rev-vdW-DF2": 1.88, "RPBE": 2.68, "ωB97M-V": 2.18}], "agreement": {"margin": 0.03, "all methods but RPBE": {"on_each_member's_sign": {"agree": 2, "disagree": 0}, "on_each_pair's_order": {"agree": 1, "disagree": 0}}, "all methods": {"on_each_member's_sign": {"agree": 2, "disagree": 0}, "on_each_pair's_order": {"agree": 1, "disagree": 0}}, "HSE06-D3(BJ) against r²SCAN+rVV10": {"on_each_member's_sign": {"agree": 2, "disagree": 0}, "on_each_pair's_order": {"agree": 1, "disagree": 0}, "mean_difference": 0.015, "mean_absolute_difference_as_percent_of_the_mean_size": 2.4, "mean_absolute_difference_in_changes_between_members_as_percent_of_their_mean_size": 39.1}, "rev-vdW-DF2 against r²SCAN+rVV10": {"on_each_member's_sign": {"agree": 2, "disagree": 0}, "on_each_pair's_order": {"agree": 1, "disagree": 0}, "mean_difference": -0.105, "mean_absolute_difference_as_percent_of_the_mean_size": 5.6, "mean_absolute_difference_in_changes_between_members_as_percent_of_their_mean_size": 4.3}, "ωB97M-V against r²SCAN+rVV10": {"on_each_member's_sign": {"agree": 2, "disagree": 0}, "on_each_pair's_order": {"agree": 1, "disagree": 0}, "mean_difference": 0.19, "mean_absolute_difference_as_percent_of_the_mean_size": 10.2, "mean_absolute_difference_in_changes_between_members_as_percent_of_their_mean_size": 8.7}, "RPBE against r²SCAN+rVV10": {"on_each_member's_sign": {"agree": 2, "disagree": 0}, "on_each_pair's_order": {"agree": 1, "disagree": 0}, "mean_difference": 0.65, "mean_absolute_difference_as_percent_of_the_mean_size": 34.9, "mean_absolute_difference_in_changes_between_members_as_percent_of_their_mean_size": 43.5}}}, {"quantity": "the largest rise on the whole way from the reactants to the products, any desorption included, in eV", "methods_and_checks": ["Plane-wave PAW DFT on slabs in the DFT code, with no zero-point terms. A learned potential proposed the structures, r²SCAN+rVV10 converged them, and any other method is a single point on those. Where 17 saddles from the same search were set against experiments, mostly for small molecules on silicon and metals, r²SCAN+rVV10's energy from the gas was off by 0.38 eV on average (70% of their mean size), and too low in 16. Against seven measured activation energies of eliminations from silanes, halodisilanes and germanes in the gas, r²SCAN+rVV10 with zero-point terms was off by 0.18 eV on average (8%), and missed our mark on the changes between like reactions (0.28 eV off, or about 100% of their mean size). On those molecules ωB97M-V (7%) and CCSD(T) (5%) met our marks. The highest step of one atom's removal didn't predict the measured activation energies of eight whole etches of Si and SiO₂, and missed our mark. Three of those, all by halogens or their atoms, had a stage for which no path to a stable product was found, and the other five were off by 0.8 eV on average (about 80%). RPBE has no dispersion term, so can put a state that dispersion binds, as it does a large adsorbed molecule, far too high. The methods' agreement is therefore also counted without it."], "members": [{"member": "to *Si (a back bond)", "note": "Its own record lists a doubt. Its highest saddle adds the acid across the bond the other way round, and the H and the halogen then change places. ", "r²SCAN+rVV10": 1.75, "HSE06-D3(BJ)": 1.72, "rev-vdW-DF2": 1.64, "RPBE": 2.43, "ωB97M-V": 1.93}, {"member": "to *SiBr (a dimer bond)", "r²SCAN+rVV10": 1.98, "HSE06-D3(BJ)": 2.04, "rev-vdW-DF2": 1.88, "RPBE": 2.74, "ωB97M-V": 2.18}], "agreement": {"margin": 0.03, "all methods but RPBE": {"on_each_member's_sign": {"agree": 2, "disagree": 0}, "on_each_pair's_order": {"agree": 1, "disagree": 0}}, "all methods": {"on_each_member's_sign": {"agree": 2, "disagree": 0}, "on_each_pair's_order": {"agree": 1, "disagree": 0}}, "HSE06-D3(BJ) against r²SCAN+rVV10": {"on_each_member's_sign": {"agree": 2, "disagree": 0}, "on_each_pair's_order": {"agree": 1, "disagree": 0}, "mean_difference": 0.015, "mean_absolute_difference_as_percent_of_the_mean_size": 2.4, "mean_absolute_difference_in_changes_between_members_as_percent_of_their_mean_size": 39.1}, "rev-vdW-DF2 against r²SCAN+rVV10": {"on_each_member's_sign": {"agree": 2, "disagree": 0}, "on_each_pair's_order": {"agree": 1, "disagree": 0}, "mean_difference": -0.105, "mean_absolute_difference_as_percent_of_the_mean_size": 5.6, "mean_absolute_difference_in_changes_between_members_as_percent_of_their_mean_size": 4.3}, "ωB97M-V against r²SCAN+rVV10": {"on_each_member's_sign": {"agree": 2, "disagree": 0}, "on_each_pair's_order": {"agree": 1, "disagree": 0}, "mean_difference": 0.19, "mean_absolute_difference_as_percent_of_the_mean_size": 10.2, "mean_absolute_difference_in_changes_between_members_as_percent_of_their_mean_size": 8.7}, "RPBE against r²SCAN+rVV10": {"on_each_member's_sign": {"agree": 2, "disagree": 0}, "on_each_pair's_order": {"agree": 1, "disagree": 0}, "mean_difference": 0.72, "mean_absolute_difference_as_percent_of_the_mean_size": 38.6, "mean_absolute_difference_in_changes_between_members_as_percent_of_their_mean_size": 34.8}}}, {"quantity": "the saddle's energy from the gas, in eV", "methods_and_checks": ["Plane-wave PAW DFT on slabs in the DFT code, with no zero-point terms. A learned potential proposed the structures, r²SCAN+rVV10 converged them, and any other method is a single point on those. Where 17 saddles from the same search were set against experiments, mostly for small molecules on silicon and metals, r²SCAN+rVV10's energy from the gas was off by 0.38 eV on average (70% of their mean size), and too low in 16. Against seven measured activation energies of eliminations from silanes, halodisilanes and germanes in the gas, r²SCAN+rVV10 with zero-point terms was off by 0.18 eV on average (8%), and missed our mark on the changes between like reactions (0.28 eV off, or about 100% of their mean size). On those molecules ωB97M-V (7%) and CCSD(T) (5%) met our marks. The highest step of one atom's removal didn't predict the measured activation energies of eight whole etches of Si and SiO₂, and missed our mark. Three of those, all by halogens or their atoms, had a stage for which no path to a stable product was found, and the other five were off by 0.8 eV on average (about 80%). RPBE has no dispersion term, so can put a state that dispersion binds, as it does a large adsorbed molecule, far too high. The methods' agreement is therefore also counted without it."], "members": [{"member": "to *Si (a back bond)", "note": "Its own record lists a doubt. Its highest saddle adds the acid across the bond the other way round, and the H and the halogen then change places. ", "r²SCAN+rVV10": 1.54, "HSE06-D3(BJ)": 1.5, "rev-vdW-DF2": 1.47, "RPBE": 2.43, "ωB97M-V": 1.73}, {"member": "to *SiBr (a dimer bond)", "r²SCAN+rVV10": 1.78, "HSE06-D3(BJ)": 1.81, "rev-vdW-DF2": 1.71, "RPBE": 2.74, "ωB97M-V": 1.98}], "agreement": {"margin": 0.03, "all methods but RPBE": {"on_each_member's_sign": {"agree": 2, "disagree": 0}, "on_each_pair's_order": {"agree": 1, "disagree": 0}}, "all methods": {"on_each_member's_sign": {"agree": 2, "disagree": 0}, "on_each_pair's_order": {"agree": 1, "disagree": 0}}, "HSE06-D3(BJ) against r²SCAN+rVV10": {"on_each_member's_sign": {"agree": 2, "disagree": 0}, "on_each_pair's_order": {"agree": 1, "disagree": 0}, "mean_difference": -0.005, "mean_absolute_difference_as_percent_of_the_mean_size": 2.1, "mean_absolute_difference_in_changes_between_members_as_percent_of_their_mean_size": 29.2}, "rev-vdW-DF2 against r²SCAN+rVV10": {"on_each_member's_sign": {"agree": 2, "disagree": 0}, "on_each_pair's_order": {"agree": 1, "disagree": 0}, "mean_difference": -0.07, "mean_absolute_difference_as_percent_of_the_mean_size": 4.2, "mean_absolute_difference_in_changes_between_members_as_percent_of_their_mean_size": 0.0}, "ωB97M-V against r²SCAN+rVV10": {"on_each_member's_sign": {"agree": 2, "disagree": 0}, "on_each_pair's_order": {"agree": 1, "disagree": 0}, "mean_difference": 0.195, "mean_absolute_difference_as_percent_of_the_mean_size": 11.7, "mean_absolute_difference_in_changes_between_members_as_percent_of_their_mean_size": 4.2}, "RPBE against r²SCAN+rVV10": {"on_each_member's_sign": {"agree": 2, "disagree": 0}, "on_each_pair's_order": {"agree": 1, "disagree": 0}, "mean_difference": 0.925, "mean_absolute_difference_as_percent_of_the_mean_size": 55.7, "mean_absolute_difference_in_changes_between_members_as_percent_of_their_mean_size": 29.2}}}, {"quantity": "the adsorption energy, in eV", "methods_and_checks": ["Plane-wave PAW DFT on slabs in the DFT code, with no zero-point terms. A learned potential proposed the structures, r²SCAN+rVV10 converged them, and any other method is a single point on those. Where 17 saddles from the same search were set against experiments, mostly for small molecules on silicon and metals, r²SCAN+rVV10's energy from the gas was off by 0.38 eV on average (70% of their mean size), and too low in 16. Against seven measured activation energies of eliminations from silanes, halodisilanes and germanes in the gas, r²SCAN+rVV10 with zero-point terms was off by 0.18 eV on average (8%), and missed our mark on the changes between like reactions (0.28 eV off, or about 100% of their mean size). On those molecules ωB97M-V (7%) and CCSD(T) (5%) met our marks. The highest step of one atom's removal didn't predict the measured activation energies of eight whole etches of Si and SiO₂, and missed our mark. Three of those, all by halogens or their atoms, had a stage for which no path to a stable product was found, and the other five were off by 0.8 eV on average (about 80%). RPBE has no dispersion term, so can put a state that dispersion binds, as it does a large adsorbed molecule, far too high. The methods' agreement is therefore also counted without it."], "members": [{"member": "to *Si (a back bond)", "note": "Its own record lists a doubt.", "r²SCAN+rVV10": -0.21, "HSE06-D3(BJ)": -0.22, "rev-vdW-DF2": -0.17, "RPBE": 0.09, "ωB97M-V": -0.2}, {"member": "to *SiBr (a dimer bond)", "r²SCAN+rVV10": -0.2, "HSE06-D3(BJ)": -0.23, "rev-vdW-DF2": -0.17, "RPBE": 0.06, "ωB97M-V": -0.21}], "agreement": {"margin": 0.03, "all methods but RPBE": {"on_each_member's_sign": {"agree": 2, "disagree": 0}, "on_each_pair's_order": {"agree": 0, "disagree": 0, "too_close_to_tell": 1}}, "all methods": {"on_each_member's_sign": {"agree": 0, "disagree": 2}, "on_each_pair's_order": {"agree": 0, "disagree": 0, "too_close_to_tell": 1}}, "HSE06-D3(BJ) against r²SCAN+rVV10": {"on_each_member's_sign": {"agree": 2, "disagree": 0}, "on_each_pair's_order": {"agree": 0, "disagree": 0, "too_close_to_tell": 1}, "mean_difference": -0.02, "mean_absolute_difference_as_percent_of_the_mean_size": 9.8, "mean_absolute_difference_in_changes_between_members_as_percent_of_their_mean_size": null}, "rev-vdW-DF2 against r²SCAN+rVV10": {"on_each_member's_sign": {"agree": 2, "disagree": 0}, "on_each_pair's_order": {"agree": 0, "disagree": 0, "too_close_to_tell": 1}, "mean_difference": 0.035, "mean_absolute_difference_as_percent_of_the_mean_size": 17.1, "mean_absolute_difference_in_changes_between_members_as_percent_of_their_mean_size": null}, "ωB97M-V against r²SCAN+rVV10": {"on_each_member's_sign": {"agree": 2, "disagree": 0}, "on_each_pair's_order": {"agree": 0, "disagree": 0, "too_close_to_tell": 1}, "mean_difference": 0.0, "mean_absolute_difference_as_percent_of_the_mean_size": 4.9, "mean_absolute_difference_in_changes_between_members_as_percent_of_their_mean_size": null}, "RPBE against r²SCAN+rVV10": {"on_each_member's_sign": {"agree": 0, "disagree": 2}, "on_each_pair's_order": {"agree": 0, "disagree": 0, "too_close_to_tell": 1}, "mean_difference": 0.28, "mean_absolute_difference_as_percent_of_the_mean_size": 136.6, "mean_absolute_difference_in_changes_between_members_as_percent_of_their_mean_size": null}}}, {"quantity": "the reaction energy, in eV", "methods_and_checks": ["Plane-wave PAW DFT on slabs in the DFT code, with no zero-point terms. A learned potential proposed the structures, r²SCAN+rVV10 converged them, and any other method is a single point on those. Where 17 saddles from the same search were set against experiments, mostly for small molecules on silicon and metals, r²SCAN+rVV10's energy from the gas was off by 0.38 eV on average (70% of their mean size), and too low in 16. Against seven measured activation energies of eliminations from silanes, halodisilanes and germanes in the gas, r²SCAN+rVV10 with zero-point terms was off by 0.18 eV on average (8%), and missed our mark on the changes between like reactions (0.28 eV off, or about 100% of their mean size). On those molecules ωB97M-V (7%) and CCSD(T) (5%) met our marks. The highest step of one atom's removal didn't predict the measured activation energies of eight whole etches of Si and SiO₂, and missed our mark. Three of those, all by halogens or their atoms, had a stage for which no path to a stable product was found, and the other five were off by 0.8 eV on average (about 80%). RPBE has no dispersion term, so can put a state that dispersion binds, as it does a large adsorbed molecule, far too high. The methods' agreement is therefore also counted without it."], "members": [{"member": "to *Si (a back bond)", "note": "Its own record lists a doubt.", "r²SCAN+rVV10": 0.54, "HSE06-D3(BJ)": 0.52, "rev-vdW-DF2": 0.56, "RPBE": 1.52, "ωB97M-V": 0.4}, {"member": "to *SiBr (a dimer bond)", "note": "It's to the lowest product found. The path's own is +0.49 eV in r²SCAN+rVV10. ", "r²SCAN+rVV10": 0.27, "HSE06-D3(BJ)": 0.17, "rev-vdW-DF2": 0.32, "RPBE": 1.4, "ωB97M-V": 0.08}], "agreement": {"margin": 0.03, "all methods but RPBE": {"on_each_member's_sign": {"agree": 2, "disagree": 0}, "on_each_pair's_order": {"agree": 1, "disagree": 0}}, "all methods": {"on_each_member's_sign": {"agree": 2, "disagree": 0}, "on_each_pair's_order": {"agree": 1, "disagree": 0}}, "HSE06-D3(BJ) against r²SCAN+rVV10": {"on_each_member's_sign": {"agree": 2, "disagree": 0}, "on_each_pair's_order": {"agree": 1, "disagree": 0}, "mean_difference": -0.06, "mean_absolute_difference_as_percent_of_the_mean_size": 14.8, "mean_absolute_difference_in_changes_between_members_as_percent_of_their_mean_size": 29.6}, "rev-vdW-DF2 against r²SCAN+rVV10": {"on_each_member's_sign": {"agree": 2, "disagree": 0}, "on_each_pair's_order": {"agree": 1, "disagree": 0}, "mean_difference": 0.035, "mean_absolute_difference_as_percent_of_the_mean_size": 8.6, "mean_absolute_difference_in_changes_between_members_as_percent_of_their_mean_size": 11.1}, "ωB97M-V against r²SCAN+rVV10": {"on_each_member's_sign": {"agree": 2, "disagree": 0}, "on_each_pair's_order": {"agree": 1, "disagree": 0}, "mean_difference": -0.165, "mean_absolute_difference_as_percent_of_the_mean_size": 40.7, "mean_absolute_difference_in_changes_between_members_as_percent_of_their_mean_size": 18.5}, "RPBE against r²SCAN+rVV10": {"on_each_member's_sign": {"agree": 2, "disagree": 0}, "on_each_pair's_order": {"agree": 1, "disagree": 0}, "mean_difference": 1.05, "mean_absolute_difference_as_percent_of_the_mean_size": 260.5, "mean_absolute_difference_in_changes_between_members_as_percent_of_their_mean_size": 55.6}}}]}